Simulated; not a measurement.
{"formula": "LaYO3", "space_group": "Pnma", "property": "surface energy and band edges", "of": {"face": "(0 1 0)", "termination": "half a plane of LaO, with O at 1.54 Å beneath it as cut"}, "method": {"name": "r²SCAN on a slab, with HSE06 for the band edges that are marked so", "program": "dft", "known_error": "In our tests on ten faces, ionisation energies were on average 0.4 eV off in HSE06 and 0.8 in r²SCAN, and up to 1.1 and 1.7 too low (MgO), and seven faces' affinities 0.3 and 0.4 eV off on average, and up to 0.9 and 1.2; the surface energy is untested."}, "notes": ["The band edges are the crystal's own, and leave out the face's states in the gap.", "The cut leaves half of one plane on each side, and a face that ends in a whole plane can have very different values.", "The cut breaks 22.3 La–O (2.38 to 3.11 Å) and 5.6 Y–O (2.29 Å) bonds per nm², for the two new faces together.", "The slab is bare and stoichiometric. A learned potential (PET-OMat) chose its cut and starting positions, from which r²SCAN relaxed it, with its middle held. A reconstruction may have been missed.", "The remaining notes are on the crystal's structure and ground state.", "The gap in r²SCAN is typically 20 to 30% too narrow, by our tests."], "values": {"surface_energy_J_per_m2": 1.59, "ionisation_energy_eV": 3.92, "electron_affinity_eV": -1.05, "ionisation_energy_hse06_eV": 4.54, "electron_affinity_hse06_eV": -1.78, "gap_at_face_eV": 3.21, "empty_surface_states_below_conduction_bottom_eV": 1.76, "tensile_surface_stress_averaged_over_directions_N_per_m": 0.6, "outer_atoms_move_out_from_slab_middle_A": {"La": 0.04, "O": -0.08}}, "structure": {"cell": {"a": 6.089, "b": 8.526, "c": 5.885}, "sites": [["La", "4c", 0.0489, 0.25, 0.4844], ["Y", "4a", 0, 0, 0], ["O", "4c", 0.4405, 0.25, 0.6296], ["O", "8d", 0.1938, 0.569, 0.692]], "relaxed_in": "r²SCAN", "starting_structure": "a calculated one from the Materials Project", "slab": {"atoms": 60, "thickness_A": 25.6, "surface_cell": {"a": 5.89, "b": 6.09, "gamma": 90.0}}}, "ground_state": {"method": "r²SCAN", "program": "dft", "energy_above_hull_meV_per_atom": 16, "magnetic_order": "none"}, "run_times": {"this_property": ["The learned potential PET-OMat, screening and relaxations of candidate slabs, 3 runs (at most 128 atoms): from 58 s (1 face) to 7.0 min (13 faces) on 16 vCPUs (AMD EPYC), summing to 9.9 min.", "r²SCAN relaxation in a fixed cell, 6 runs (cell with vacuum): from 80 s (40 atoms, 9 k-points, 8 steps) to 12 min (120 atoms, 4 k-points, 10 steps) on 16 vCPUs, summing to 26 min.", "r²SCAN single point, 6 runs: from 17 s (20 atoms, 48 k-points) to 2.2 min (40 atoms, 12 k-points, cell with vacuum) on 4 vCPUs (AMD EPYC), summing to 6.9 min.", "r²SCAN single point, 9 runs: from 17 s (20 atoms, 720 k-points) to 10 min (60 atoms, 90 k-points, cell with vacuum) on 16 vCPUs, summing to 18 min.", "r²SCAN single point with band energies, 3 runs (cell with vacuum): from 2.1 min (60 atoms, 12 k-points, bands at 22 k-points) to 27 min (120 atoms, 4 k-points, bands at 14 k-points) on 16 vCPUs (AMD EPYC), summing to 35 min.", "r²SCAN single point with band energies, 2 runs (20 atoms, 24 k-points, bands at 1 k-point): 13 to 14 s each on 4 vCPUs (AMD EPYC).", "HSE06 single point with band energies (20 atoms, 24 k-points, bands at 5 k-points): 4.3 min on 16 vCPUs (Intel Xeon).", "HSE06 single point, 2 runs (40 atoms, 6 k-points, cell with vacuum): 8.2 to 16 min each on 16 vCPUs.", "HSE06 single point (80 atoms, 4 k-points, cell with vacuum): 62 min on 32 vCPUs (AMD EPYC).", "Together these used 65 vCPU-hours.", "These runs were for 4 cuts of its faces together."]}}